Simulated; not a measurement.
{"formula": "In2Ti2O7", "space_group": "C2/m", "property": "point defect", "of": {"defect": "Ti on In's site"}, "method": {"name": "HSE06 supercell at one k-point, with the atoms held where r²SCAN left them after a search in PBEsol, and corrected for its size", "program": "VASP 6.6.1, with our DFT code for the band gap and the permittivities, and pydefect 0.10.1 for the correction"}, "notes": ["Charges from +1 to −3 were calculated, in a supercell of 66 atoms whose images lie 10.4 Å apart. There, at one mean-value k-point, away from Γ, VASP relaxed 18 defect structures with PBEsol, and then, with r²SCAN, the best at each charge that the defect held. A relaxation stops, often at its first step in the second functional, once it is predicted to gain under 4 meV more in the first or 8 meV in the second, and that gain is counted. One that runs out of steps may have up to 50 meV left. The size correction (after Kumagai and Oba) uses a static permittivity of 10.6 to 18.1 by axis.", "Only the nearest neighbours are listed, so longer bonds may be left out.", "In such a compound of Ti, HSE06's gap may be too wide as well as too narrow, and the levels' depths err with it.", "The remaining notes are on the crystal's structure and ground state.", "In a wide-gap oxide of Ti, V, Nb, Ta, Mo or W, the gap in r²SCAN is typically 0 to 15% below the measured edge of absorption, by our tests."], "caution": "Some of these results are doubtful; see the notes after them.", "values": {"host_band_gap_eV": 4.86, "stable_charges": [1, 0], "further_charges_may_be_stable": true, "transition_levels": [{"charges": "+1/0", "above_valence_band_eV": 3.6, "below_conduction_band_eV": 1.27}]}, "structure": {"cell": {"a": 6.493, "b": 9.064, "c": 5.208, "beta": 100.72}, "sites": [["In", "4g", 0, 0.3117, 0], ["Ti", "4i", 0.2501, 0, 0.3994], ["O", "2c", 0, 0, 0.5], ["O", "4i", 0.429, 0, 0.7271], ["O", "8j", 0.2322, 0.1699, 0.2062]], "relaxed_in": "r²SCAN", "starting_structure": "a calculated one, made by putting other elements into a structure from the Materials Project or the Crystallography Open Database and relaxing it with the learned potential PET-OMat"}, "ground_state": {"method": "r²SCAN", "program": "our DFT code", "energy_above_hull_meV_per_atom": 33, "magnetic_order": "none"}, "notes_on_the_results": {"notes": ["VASP then ran HSE06 on three of the defect's structures and on the perfect cell, with the atoms held. Those are the states that were stable in r²SCAN or might become so, with any other spin that lay lowest in PBEsol but that neither of the two could hold, and the hybrid hasn't tested any other charge. The valence-band top is the perfect cell's highest level, moved by r²SCAN's step from its k-point to the true top, and the gap of 4.9 eV is HSE06's by our DFT code.", "As the Fermi level rises through the gap, the defect's charge goes from +1 to 0. (+1/0) lies 3.60 eV above the valence-band top and 1.27 eV below the conduction-band bottom. No negative state was found to be stable in the gap.", "Counting from the valence-band top, the study from r²SCAN's energies, in the same gap, has (+1/0) at 3.94 eV.", "At a charge of +1, it has 6 O at 1.90 to 2.07 Å, where In had 6 O at 2.12 to 2.21 Å. At a charge of 0, with one unpaired electron and 92% of the atoms' spin on one Ti, it has 6 O at 2.02 to 2.14 Å, where In had 6 O at 2.12 to 2.21 Å.", "In HSE06 some of the charge is in a band at a charge of −1, so that state is left out.", "Where Ti has a partly filled d or f shell, its levels are less sure, since its structures and spins come from semilocal functionals, and a hybrid too can misplace such a shell. At a charge of −1 the extra electrons spread widely from each of the search's usual starting structures that settled in PBEsol, whose conduction band lies too low. So four distorted starting structures were relaxed again at a k-point where that band lies 0.09 eV higher. None gave a settled structure with those electrons localised in the gap. A DX centre isn't ruled out."], "on_the_method": {"known_error": "This sort of defect wasn't checked systematically, but donors' levels deeper than 0.1 eV were 0.3 eV from measured ones on average, and anion vacancies' 0.5 eV."}}, "run_times": {"this_property": ["Our DFT code, r²SCAN single point (11 atoms, 64 k-points): 7 s on 4 vCPUs (AMD EPYC).", "Our DFT code, HSE06 single point with band energies (11 atoms, 36 k-points, bands at 5 k-points): 35 s on 16 vCPUs (AMD EPYC).", "Our DFT code, r²SCAN single point with band energies (11 atoms, 144 k-points, bands at 4 k-points): 9 s on 4 vCPUs (AMD EPYC).", "Our DFT code, r²SCAN DFPT Γ-point phonons, permittivity and Born charges with their ground state (11 atoms, 64 k-points, further k-points of its own for the field's response): 20 s on 16 vCPUs (AMD EPYC).", "pydefect, finite-size charge corrections, 21 runs: 2 to 3 s each on 4 vCPUs, summing to 51 s.", "Its runs, timed or not, include those on the perfect crystal, and the semilocal search for the defect's structures."]}}